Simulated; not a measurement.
{"formula": "TiRuGe", "space_group": "Ima2", "property": "surface energy and work function", "of": {"face": "(1 0 1)", "terminations": ["RuGe, with TiRu at 0.42 Å beneath it as cut", "TiGe2, with Ti at 0.23 Å beneath it as cut"]}, "method": {"name": "r²SCAN on a slab", "program": "dft", "known_error": "In our r²SCAN tests, work functions were 0.2 eV too low on average and up to 0.7 (37 faces of 16 crystals), and five elements' mean surface energies within 21% of measurement; compounds' are untested."}, "notes": ["The surface stress is rough: in our test on one face of a metal, it went from 0.8 to 1.9 N/m with the mesh and the thickness.", "The cut breaks 16.3 Ti–Ru (2.72 to 3.35 Å), 14.5 Ti–Ge (2.63 to 3.16 Å), 9.1 Ru–Ge (2.44 to 2.51 Å), 5.4 Ru–Ru (2.87 to 3.02 Å) and 5.4 Ti–Ti (3.32 to 3.43 Å) bonds per nm², for the two new faces together.", "The slab's two sides differ, so its energy and stress are their means, and any pair of numbers is in the order of the terminations.", "The slab is bare and stoichiometric. A learned potential (PET-OMat) chose its cut and starting positions, from which r²SCAN relaxed it, with its middle held. A reconstruction may have been missed, and no other thickness was tried."], "caution": "The crystal's structure or ground state is in some doubt; see the notes after the results.", "values": {"mean_surface_energy_J_per_m2": 1.88, "work_function_eV": [4.67, 4.43], "mean_tensile_surface_stress_averaged_over_directions_N_per_m": 2.1, "outer_atoms_move_out_from_slab_middle_A": [{"Ge": 0.2, "Ru": -0.28}, {"Ti": -0.4, "Ge": 0.01}]}, "structure": {"cell": {"a": 7.189, "b": 11.316, "c": 6.558}, "sites": [["Ti", "4b", 0.25, 0.0015, 0], ["Ti", "4b", 0.25, 0.2275, 0.3481], ["Ti", "4b", 0.25, 0.6942, 0.8838], ["Ru", "4a", 0, 0, 0.3311], ["Ru", "8c", 0.04, 0.6259, 0.208], ["Ge", "4b", 0.25, 0.0363, 0.5901], ["Ge", "8c", 0.0059, 0.6673, 0.5802]], "relaxed_in": "r²SCAN", "starting_structure": "a calculated one from the Materials Project", "slab": {"atoms": 54, "thickness_A": 14.5, "surface_cell": {"a": 7.46, "b": 7.46, "gamma": 98.6}}}, "ground_state": {"method": "r²SCAN", "program": "dft", "energy_above_hull_meV_per_atom": 7, "magnetic_order": "none"}, "notes_on_the_results": {"notes": ["The remaining notes are on the crystal's structure and ground state.", "Learned potentials relaxed some other structures of this formula and put them higher, and DFT didn't calculate them, so one may still be lower."]}, "run_times": {"this_property": ["The learned potential PET-OMat, first guess at the structure, which DFT may not use (18 atoms): 9 s on 4 vCPUs (AMD EPYC).", "The learned potential PET-OMat, screening and relaxations of candidate slabs, 3 runs (at most 112 atoms): from 1.8 min (1 face) to 6.0 min (13 faces) on 16 vCPUs (Intel Xeon), summing to 9.9 min.", "r²SCAN relaxation in a fixed cell (54 atoms, 25 k-points, cell with vacuum, 7 steps): 4.4 min on 16 vCPUs (AMD EPYC).", "r²SCAN relaxation in a fixed cell (36 atoms, 30 k-points, cell with vacuum, 6 steps): 6 s on one H100 GPU.", "r²SCAN single point (54 atoms, 64 k-points, cell with vacuum): 8 s on one H100 GPU.", "r²SCAN single point (18 atoms, 896 k-points): 66 s on 16 vCPUs (AMD EPYC).", "r²SCAN single point, 2 runs: 6.7 min (36 atoms, 72 k-points, cell with vacuum) and 10 min (18 atoms, 792 k-points) on 4 vCPUs (Intel Xeon).", "r²SCAN relaxation in a fixed cell, 4 runs (cell with vacuum): from 2.0 min (36 atoms, 30 k-points, 6 steps) to 7.7 min (72 atoms, 18 k-points, 8 steps) on 16 vCPUs (Intel Xeon), summing to 14 min.", "r²SCAN single point, 6 runs: from 65 s (36 atoms, 64 k-points, cell with vacuum) to 12 min (36 atoms, 495 k-points) on 16 vCPUs, summing to 21 min.", "Together these used 15 vCPU-hours and 14 s of an H100.", "These runs were for 6 cuts of its faces together."]}}